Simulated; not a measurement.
{"formula": "Sr2IrTaO6", "space_group": "C2/m", "property": "Seebeck coefficient against doping and temperature", "of": {"carriers": "holes"}, "method": {"name": "Boltzmann equation at a constant relaxation time, on HSE06's bands with spin–orbit coupling, as our own script fitted them to its levels and r²SCAN's", "program": "The DFT code and BoltzTraP2 26.3.1", "known_error": "In our only tests with gaps over 1 eV in r²SCAN, on three oxides and TiCoSb, whose gaps reach 2.2 eV, it fell short of all 14 measured coefficients, typically by a third."}, "notes": ["BoltzTraP2 interpolated the bands from 615 k-points that symmetry leaves distinct, and misses further points near the edges by about 1 meV.", "Each mass is that of one parabolic band with as many holes and the same conductivity or Seebeck coefficient.", "The values without an axis are for grains of all orientations side by side. In so low a symmetry the axes are the conductivity's principal ones, which are found anew at each doping and temperature.", "While one sign of carrier conducts, the coefficient depends on how the relaxation time changes with energy, and not on its length. The second set of values has scattering in proportion to the density of states, which in doped crystals missed measurements by more, nearly always falling short, and sometimes had the wrong sign.", "Doping only moves the Fermi level in the static crystal's bands, which is crude at 10²¹ per cm³. Phonon drag and polarons are left out, and whether the crystal can be so doped or so heated isn't calculated.", "The remaining notes are on the crystal's structure and ground state.", "In our tests on compounds of Rh, Ir, Pd, Pt or Au with oxygen or a halogen, the gap in r²SCAN was typically 30 to 50% narrower than HSE06's, which may itself be too wide.", "With spin–orbit coupling a gap in r²SCAN is usually too narrow, so it needn't be nearer the real one than the gap without."], "caution": "Some of these results are doubtful; see the notes after them.", "values": {"net_doping_per_cm3": [1e+18, 1e+19, 1e+20, 1e+21], "seebeck_coefficient_microvolt_per_K": {"300 K": [728, 530, 333, 151], "600 K": [801, 603, 405, 209], "900 K": [832, 634, 435, 237]}, "seebeck_coefficient_with_scattering_by_density_of_states_microvolt_per_K": {"300 K": [664, 466, 273, 114], "600 K": [781, 583, 386, 205], "900 K": [845, 647, 450, 260]}, "seebeck_coefficient_by_axis_microvolt_per_K": {"best conducting": {"300 K": [722, 524, 328, 146], "600 K": [796, 598, 400, 204], "900 K": [828, 629, 431, 233]}, "second": {"300 K": [722, 524, 328, 146], "600 K": [795, 597, 399, 203], "900 K": [826, 628, 430, 231]}, "third": {"300 K": [746, 548, 351, 166], "600 K": [817, 619, 420, 223], "900 K": [844, 646, 447, 248]}}, "conductivity_over_relaxation_time_1e18_per_ohm_m_s": {"300 K": [0.0093, 0.093, 0.93, 8.7], "600 K": [0.008, 0.08, 0.79, 7.6], "900 K": [0.0072, 0.072, 0.71, 6.9]}, "conductivity_over_relaxation_time_by_axis_1e18_per_ohm_m_s": {"best conducting": {"300 K": [0.011, 0.11, 1.1, 9.7], "600 K": [0.0088, 0.088, 0.87, 8.3], "900 K": [0.0077, 0.077, 0.77, 7.4]}, "second": {"300 K": [0.011, 0.11, 1.1, 9.7], "600 K": [0.0088, 0.087, 0.87, 8.2], "900 K": [0.0076, 0.076, 0.76, 7.3]}, "third": {"300 K": [0.0065, 0.065, 0.65, 6.6], "600 K": [0.0064, 0.064, 0.64, 6.3], "900 K": [0.0061, 0.061, 0.61, 6.1]}}, "fermi_level_below_the_valence_band_top_eV": {"300 K": [-0.15, -0.09, -0.03, 0.04], "600 K": [-0.36, -0.25, -0.13, 0.01], "900 K": [-0.59, -0.41, -0.23, -0.04]}, "conductivity_mass_in_electron_masses": {"300 K": [3.0, 3.0, 3.0, 3.3], "600 K": [3.5, 3.5, 3.5, 3.7], "900 K": [3.9, 3.9, 3.9, 4.1]}, "seebeck_mass_in_electron_masses": {"300 K": [6.1, 6.1, 6.2, 6.2], "600 K": [5.4, 5.4, 5.4, 5.2], "900 K": [4.6, 4.6, 4.6, 4.4]}, "highest_power_factor_over_relaxation_time_1e10_W_per_m_K2_s": {"300 K": 20, "600 K": 33, "900 K": 39}, "doping_at_that_power_factor_per_cm3": {"300 K": 1e+21, "600 K": 1e+21, "900 K": 1e+21}, "seebeck_coefficient_at_that_power_factor_microvolt_per_K": {"300 K": 154, "600 K": 209, "900 K": 237}, "gap_of_these_bands_eV": 2.98}, "structure": {"cell": {"a": 9.76, "b": 5.602, "c": 5.682, "beta": 125.62}, "sites": [["Sr", "4i", 0.2514, 0, 0.7546], ["Ir", "2a", 0, 0, 0], ["Ta", "2d", 0, 0.5, 0.5], ["O", "4i", 0.2545, 0, 0.3111], ["O", "8j", 0.0298, 0.2529, 0.7742]], "relaxed_in": "r²SCAN", "starting_structure": "a calculated one, made by putting other elements into a structure from the Materials Project or the Crystallography Open Database and relaxing it with the learned potential PET-OMat"}, "ground_state": {"method": "r²SCAN", "program": "dft", "energy_above_hull_meV_per_atom": 11, "magnetic_order": "none"}, "notes_on_the_results": {"notes": ["The bands are r²SCAN's, corrected by a fit to HSE06's own levels at 58 k-points. Near the edges the fit misses a point that is left out of it by about 2 meV, on average.", "The bands have a gap of 2.98 eV, against a gap of 1.75 eV in r²SCAN with spin–orbit coupling.", "Within 0.3 eV of their top, the valence bands have maxima at the zone-boundary point k = (0.5, 0.5, −0.5) (2 valleys) and at the zone-boundary point k = (1, 0, 0) (one valley, 0.02 eV lower). Here k is in the reciprocal axes of the conventional cell. Valleys with a barrier of under 15 meV between them count as one.", "The highest power factor is sought among the dopings of 10¹⁷ to 10²¹ per cm³ that give the coefficient the carriers' own sign, and leave the Fermi level within 0.5 eV of the gap. At 600 and 900 K it is still rising at one of those limits."]}, "run_times": {"this_property": ["r²SCAN+SOC single point with band energies, 7 runs (10 atoms, 4×4×4 k-mesh): from 3 s (bands at 10 k-points) to 43 s (bands at 132 k-points) on 16 vCPUs, summing to 2.2 min.", "Gaussian-process model of a hybrid's correction to the bands, 3 runs: 1 to 2 s each on 4 vCPUs (AMD EPYC), summing to 5 s.", "HSE06+SOC single point with band energies, 2 runs (10 atoms, 3×3×3 k-mesh, light settings): 70 s (bands at 20 k-points) and 72 s (bands at 28 k-points) on 16 vCPUs (Intel Xeon).", "BoltzTraP2, band interpolation and Boltzmann transport (10 atoms, 6 bands, 615 irreducible k-points): 6 s on 4 vCPUs (AMD EPYC).", "BoltzTraP2, band interpolation and search for valleys (10 atoms, 6 bands, 615 irreducible k-points): 4 s on 4 vCPUs (AMD EPYC).", "Together these used 75 vCPU-minutes."]}}